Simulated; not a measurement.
{"series": "Reduction of M(III) with 2 × fluoride, at a net charge of +1, to M(II), with no proton", "what_changes": "the element M", "about": "These values are gathered from the members' own records, and the series may have further members that aren't given here. A pair of members is compared in the methods that have both. The methods disagree on it if two put it in opposite orders, each by more than any stated margin, and it's otherwise too close to tell if one is within that margin. Signs are counted likewise. A percentage is null where the mean size is within the margin. Agreement between methods doesn't show that they're right.", "quantities": [{"quantity": "standard potential against the hydrogen electrode, in V, with 12 outer waters", "methods_and_checks": ["Single points in def2-TZVPD and SMD water, with any CCSD(T) in a local approximation (DLPNO) and near its basis limit, on B3LYP-D4's structures and vibrations of the lowest forms that a learned potential proposed, at 25 °C. Any CCSD(T) has ωB97M-V's outer waters. All methods share their arrangements, which scatter by about 6 kJ/mol a solute, so small differences between members may be chance. Against 76 potentials that were measured, or follow from measured constants, ωB97M-V's values with 12 outer waters were 0.20 V off on average (34% of their mean size), with a mean error of +0.12. The other methods' average misses were: PBE0-D3(BJ) 0.19, r²SCAN-D4 0.31, CCSD(T) 0.08 (on 12). Between like-charged cases that differ only in the ion or the ligand, the 104 changes were off by 35% of their measured mean size, and 96% of the 83 of 0.2 V or more had the right sign. Within one oxidation state, the 46 changes were off by 14% of their measured mean size, and 100% of the 35 of 0.2 V or more had the right sign. The check of ωB97M-V, whose marks were 0.3 V, 50% and 85%, was passed."], "members": [{"member": "V", "note": "[VF₂(H₂O)₄]⁺ + e⁻ ⇌ [VF₂(H₂O)₄].", "ωB97M-V": -0.56, "PBE0-D3(BJ)": -0.56, "r²SCAN-D4": -0.79}, {"member": "Cr", "note": "[CrF₂(H₂O)₄]⁺ + e⁻ ⇌ [CrF₂(H₂O)₃] + H₂O.", "ωB97M-V": -0.58, "PBE0-D3(BJ)": -0.47, "r²SCAN-D4": -0.99}, {"member": "Mn", "note": "[MnF₂(H₂O)₄]⁺ + e⁻ ⇌ [MnF₂(H₂O)₄].", "ωB97M-V": 1.03, "PBE0-D3(BJ)": 1.05, "r²SCAN-D4": 0.51}, {"member": "Fe", "note": "[FeF₂(H₂O)₄]⁺ + e⁻ ⇌ [FeF₂(H₂O)₄].", "ωB97M-V": 0.73, "PBE0-D3(BJ)": 0.6, "r²SCAN-D4": 0.11}, {"member": "Co", "note": "[CoF₂(H₂O)₄]⁺ + e⁻ ⇌ [CoF₂(H₂O)₄].", "ωB97M-V": 1.68, "PBE0-D3(BJ)": 1.91, "r²SCAN-D4": 1.01}, {"member": "Ni", "note": "[NiF₂(H₂O)₄]⁺ + e⁻ ⇌ [NiF₂(H₂O)₄].", "ωB97M-V": 2.64, "PBE0-D3(BJ)": 2.6, "r²SCAN-D4": 1.88}, {"member": "Cu", "note": "[CuF₂(H₂O)₄]⁺ + e⁻ ⇌ [CuF₂(H₂O)₄]. Its record lists a doubt.", "ωB97M-V": 2.61, "PBE0-D3(BJ)": 2.44, "r²SCAN-D4": 1.61}, {"member": "Ru", "note": "[RuF₂(H₂O)₄]⁺ + e⁻ ⇌ [RuF₂(H₂O)₄].", "ωB97M-V": -0.12, "PBE0-D3(BJ)": -0.25, "r²SCAN-D4": -0.62}], "agreement": {"margin": 0.05, "all methods": {"on_each_member's_sign": {"agree": 8, "disagree": 0}, "on_each_pair's_order": {"agree": 26, "disagree": 1, "too_close_to_tell": 1}}, "PBE0-D3(BJ) against ωB97M-V": {"on_each_member's_sign": {"agree": 8, "disagree": 0}, "on_each_pair's_order": {"agree": 26, "disagree": 0, "too_close_to_tell": 2}, "mean_difference": -0.0137, "mean_absolute_difference_as_percent_of_the_mean_size": 8.3, "mean_absolute_difference_in_changes_between_members_as_percent_of_their_mean_size": 10.2}, "r²SCAN-D4 against ωB97M-V": {"on_each_member's_sign": {"agree": 8, "disagree": 0}, "on_each_pair's_order": {"agree": 26, "disagree": 0, "too_close_to_tell": 2}, "mean_difference": -0.589, "mean_absolute_difference_as_percent_of_the_mean_size": 47.3, "mean_absolute_difference_in_changes_between_members_as_percent_of_their_mean_size": 17.6}}}, {"quantity": "standard potential against the hydrogen electrode, in V, with no outer waters", "methods_and_checks": ["Single points in def2-TZVPD and SMD water, with any CCSD(T) in a local approximation (DLPNO) and near its basis limit, on B3LYP-D4's structures and vibrations of the lowest forms that a learned potential proposed, at 25 °C. Each species' form was chosen by ωB97M-V, allowing for outer waters, and so needn't be its lowest without them, or in another method. Against 76 potentials that were measured, or follow from measured constants, ωB97M-V's values with no outer waters were 0.47 V off on average (83% of their mean size), with a mean error of +0.43. The other methods' average misses were: PBE0-D3(BJ) 0.36, r²SCAN-D4 0.27, LC-ωPBE-D3(BJ) 0.44, CCSD(T) 0.29 (on 12). Between like-charged cases that differ only in the ion or the ligand, the 104 changes were off by 29% of their measured mean size, and 99% of the 83 of 0.2 V or more had the right sign. Within one oxidation state, the 46 changes were off by 18% of their measured mean size, and 100% of the 35 of 0.2 V or more had the right sign. The check of ωB97M-V, whose marks were 0.3 V, 50% and 85%, was missed."], "members": [{"member": "V", "note": "[VF₂(H₂O)₄]⁺ + e⁻ ⇌ [VF₂(H₂O)₄].", "ωB97M-V": -0.68, "PBE0-D3(BJ)": -0.89, "r²SCAN-D4": -1.13, "LC-ωPBE-D3(BJ)": -0.78}, {"member": "Cr", "note": "[CrF₂(H₂O)₄]⁺ + e⁻ ⇌ [CrF₂(H₂O)₃] + H₂O.", "ωB97M-V": -0.35, "PBE0-D3(BJ)": -0.48, "r²SCAN-D4": -0.96, "LC-ωPBE-D3(BJ)": -0.37}, {"member": "Mn", "note": "[MnF₂(H₂O)₄]⁺ + e⁻ ⇌ [MnF₂(H₂O)₄].", "ωB97M-V": 0.87, "PBE0-D3(BJ)": 0.63, "r²SCAN-D4": 0.13, "LC-ωPBE-D3(BJ)": 0.7}, {"member": "Fe", "note": "[FeF₂(H₂O)₄]⁺ + e⁻ ⇌ [FeF₂(H₂O)₄].", "ωB97M-V": 0.8, "PBE0-D3(BJ)": 0.49, "r²SCAN-D4": 0.01, "LC-ωPBE-D3(BJ)": 0.77}, {"member": "Co", "note": "[CoF₂(H₂O)₄]⁺ + e⁻ ⇌ [CoF₂(H₂O)₄].", "ωB97M-V": 1.84, "PBE0-D3(BJ)": 1.86, "r²SCAN-D4": 1.0, "LC-ωPBE-D3(BJ)": 1.73}, {"member": "Ni", "note": "[NiF₂(H₂O)₄]⁺ + e⁻ ⇌ [NiF₂(H₂O)₄].", "ωB97M-V": 2.55, "PBE0-D3(BJ)": 2.28, "r²SCAN-D4": 1.61, "LC-ωPBE-D3(BJ)": 2.32}, {"member": "Cu", "note": "[CuF₂(H₂O)₄]⁺ + e⁻ ⇌ [CuF₂(H₂O)₄]. Its record lists a doubt.", "ωB97M-V": 3.02, "PBE0-D3(BJ)": 2.66, "r²SCAN-D4": 1.93, "LC-ωPBE-D3(BJ)": 2.84}, {"member": "Ru", "note": "[RuF₂(H₂O)₄]⁺ + e⁻ ⇌ [RuF₂(H₂O)₄].", "ωB97M-V": -0.11, "PBE0-D3(BJ)": -0.49, "r²SCAN-D4": -0.76, "LC-ωPBE-D3(BJ)": -0.45}], "agreement": {"margin": 0.05, "all methods": {"on_each_member's_sign": {"agree": 7, "disagree": 0, "too_close_to_tell": 1}, "on_each_pair's_order": {"agree": 26, "disagree": 2}}, "PBE0-D3(BJ) against ωB97M-V": {"on_each_member's_sign": {"agree": 8, "disagree": 0}, "on_each_pair's_order": {"agree": 27, "disagree": 0, "too_close_to_tell": 1}, "mean_difference": -0.235, "mean_absolute_difference_as_percent_of_the_mean_size": 18.8, "mean_absolute_difference_in_changes_between_members_as_percent_of_their_mean_size": 9.2}, "r²SCAN-D4 against ωB97M-V": {"on_each_member's_sign": {"agree": 7, "disagree": 0, "too_close_to_tell": 1}, "on_each_pair's_order": {"agree": 28, "disagree": 0}, "mean_difference": -0.764, "mean_absolute_difference_as_percent_of_the_mean_size": 59.8, "mean_absolute_difference_in_changes_between_members_as_percent_of_their_mean_size": 14.6}, "LC-ωPBE-D3(BJ) against ωB97M-V": {"on_each_member's_sign": {"agree": 8, "disagree": 0}, "on_each_pair's_order": {"agree": 26, "disagree": 2}, "mean_difference": -0.148, "mean_absolute_difference_as_percent_of_the_mean_size": 11.5, "mean_absolute_difference_in_changes_between_members_as_percent_of_their_mean_size": 7.6}}}]}